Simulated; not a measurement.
{"material": "CrB₂ on GaN(0001)", "family": "contacts to nitride semiconductors", "design": {"semiconductor": "GaN", "face": "(0001)", "contact": "CrB2"}, "method": "Our DFT code. The contact is strained by up to 7% to fit the semiconductor's face, in up to eight orientations. For each, the learned potential PET-MAD searches where the two crystals end and how their outer atoms lie. Cells are ranked by its interface energy plus its energy for straining 1 nm of the contact. The lowest four, of those within 0.4 J/m² of the lowest, are relaxed in r²SCAN with PAW at 480 eV. Each alternates semiconductor and contact, with no vacuum and two interfaces, which are searched separately. Unless the face is polar, its barrier is the mean of the two. The electrostatic potential in the semiconductor's middle places the bulk's HSE06 band edges against r²SCAN's Fermi level, and the result is the mean over the cells. A cell's k-mesh is shifted to leave out the zone's centre and its other high-symmetry points, so that r²SCAN's narrow gap holds the Fermi level back less. VASP supplied the edges' small steps from the k-mesh to the true extrema, and the valence edge's rise by spin–orbit coupling.", "check_against_measurements": {"summary": "This method failed its comparison with measurements on such contacts. Against published electron barriers of 13 contacts on GaN and AlN, it was 1.16 eV off (root mean square), though studies of n-type and p-type layers differ by more than that among themselves. Within one study, the difference between two contacts was 1.00 eV off, which is worse than the 0.42 eV of predicting none. AlGaN₂, BN, most compounds and interface energies are unchecked. That comparison came before the search was made to favour stoichiometric faces, and a rerun of most of its cases was still worse than predicting none. The calculated gaps of GaN and AlN are 3.15 and 5.61 eV, against a measured 3.43 (Liu et al., MRS Proceedings) and 6.02 (Physical Review B 82, 075208, 2010). So these values are this method's, and aren't known to be a real contact's.", "properties": {}}, "no_result": "1 of its 1 cells gave no result, as their electrons didn't reach self-consistency, their distances or energies were impossible, or their runs were lost.", "run_times": ["structure search with the learned potential PET-MAD, 7 runs (91 to 269 atoms): 393 to 1,644 s each on 16 vCPUs (AMD EPYC, Intel Xeon)."]}